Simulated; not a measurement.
{"formula": "ScHfRh2", "space_group": "P4/mmm", "property": "Bader charges", "method": {"name": "r²SCAN, with Bader's analysis of the density", "program": "our DFT code", "known_error": "In our tests on over 100 crystals, our DFT code's and VASP's mean charges of an element differed by 0.01 e in the median, and by about 0.3 e at most, in perchlorates, where our DFT code's match a calculation with all the electrons."}, "notes": ["A Bader charge is not an oxidation state: in a salt it's usually smaller, and in an alloy it also counts how the atoms share the space.", "Our own script averages the atoms' charges, and gives any maximum of the density on a bond between two like atoms of a non-metal or metalloid to those atoms.", "Electrons between the atoms, as in an electride, count as an atom's unless the density has a maximum there.", "The values leave out spin–orbit coupling."], "structure": {"cell": {"a": 3.221, "c": 6.552}, "sites": [["Sc", "1a", 0, 0, 0], ["Hf", "1b", 0, 0, 0.5], ["Rh", "2h", 0.5, 0.5, 0.2561]], "relaxed_in": "r²SCAN", "starting_structure": "a calculated one from the Alexandria database"}, "values": {"mean_charges_e": {"Sc": 1.58, "Hf": 1.65, "Rh": -1.62}, "mean_basin_volumes_Å3": {"Sc": 10.4, "Hf": 12.9, "Rh": 22.3}}, "ground_state": {"method": "r²SCAN", "program": "our DFT code", "energy_above_hull_meV_per_atom": 20, "magnetic_order": "none"}, "run_times": {"this_property": ["Our DFT code, r²SCAN single point with Bader charges (4 atoms, 3,150 k-points): 21 s on 4 vCPUs (AMD EPYC)."]}}